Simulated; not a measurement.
{"formula": "Zr2GeSiTe2", "space_group": "P-4m2", "property": "band gap", "method": {"name": "HSE06, without phonons or spin–orbit coupling, but for the values that name the coupling", "program": "dft", "known_error": "In our tests HSE06 closed several narrow gaps, of up to 0.3 eV, and an optical one of 0.75 eV. A zero can also be false where the real crystal has a lower symmetry."}, "notes": ["The calculation keeps the crystal's symmetry, so it could miss a gap that needs orbitals or charges to order, or atoms to pair."], "structure": {"cell": {"a": 3.724, "c": 9.775}, "sites": [["Zr", "2g", 0, 0.5, 0.219], ["Ge", "1a", 0, 0, 0], ["Si", "1b", 0.5, 0.5, 0], ["Te", "2g", 0, 0.5, 0.647]], "relaxed_in": "r²SCAN+rVV10", "starting_structure": "a calculated one from the Open Quantum Materials Database"}, "values": {"band_gap_eV": 0.0, "band_gap_with_spin_orbit_eV": 0.0}, "ground_state": {"method": "r²SCAN+rVV10", "program": "dft", "energy_above_hull_meV_per_atom": 4, "band_gap_eV": 0.0, "band_gap_with_spin_orbit_eV": 0.0, "magnetic_order": "none"}, "notes_on_the_results": {"notes": ["The valence and conduction bands overlap, by at least 0.58 eV.", "When HSE06 is made self-consistent with spin–orbit coupling, any gap is still under 0.05 eV."]}, "run_times": {"this_property": ["HSE06 single point with band energies (6 atoms, 147 k-points, bands at 12 k-points): 35 s on 16 vCPUs (AMD EPYC).", "HSE06+SOC single point with band energies (6 atoms, 147 k-points, bands at 2 k-points): 3.5 min on 16 vCPUs (AMD EPYC).", "Together these used 66 vCPU-minutes."]}}